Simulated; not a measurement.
{"formula": "LiMn(PO4)2", "space_group": "P-1", "property": "relaxed structure and formation energy", "method": {"name": "r²SCAN+U (U = 1.7 eV on Mn)", "program": "dft", "known_error": "On oxides and halides with a U in our tests, it missed measured formation enthalpies by 0.03 eV per atom and volumes by 1% on average. Its competing phases and elements may have used any of our builds. Put on one zero, their energies agreed within 0.13 meV per atom in nine of ten, but about one magnetic run in fifty ended in another state."}, "notes": ["A learned potential took the relaxation's first steps, and DFT finished it. No distortion of lower symmetry was looked for, except any that an order of spins or orbitals brings, so the crystal may be unstable against one.", "The hull is built from a list of measured and predicted phases of these elements, in the same method. Most of those were relaxed by a learned potential and then loosely by DFT, which in a few left the potential's cell as it was.", "The energies of the metals with a U, and of O₂, F₂ and Cl₂, each have a shift that is fitted to measured formation enthalpies.", "A label such as O1 counts that element's sites, in the structure's order.", "Through its 6 O, Li shares edges with 2 Mn, and corners with 6 P. Through its 6 O, Mn shares edges with 2 Li, and corners with 6 P. Through its 4 O, P shares corners with 3 Li and 3 Mn.", "The formation energy is relative to bcc Li, Mn's fitted energy, black P (measured enthalpies usually start from red P or else from white P, which lies higher) and O₂'s fitted energy.", "Its gap is called direct or indirect in the zone of the magnetic cell, which is twice as large as the crystal's primitive cell and folds its bands.", "In our tests on oxides, the gap in r²SCAN with a U missed measured ones by 0.5 eV on average, and was about as often too wide as too narrow.", "r²SCAN+U can choose the wrong magnetic order, or give one to a crystal that really has none."], "caution": "Some of these results are doubtful; see the notes after them.", "values": {"formation_energy_eV_per_atom": -2.145, "energy_above_hull_meV_per_atom": 94, "band_gap_eV": 1.14, "gap_is_direct": false, "least_direct_gap_eV": 1.18, "density_g_per_cm3": 3.35, "volume_Å3_per_atom": 10.39, "magnetic_order": "antiferromagnetic", "kind_of_order_is_decided_in_this_method": true, "net_moment_μB_per_formula_unit": 0.0, "dimensions_of_bonding": 3, "is_polar": false, "nearest_neighbours_Å": {"P–O": 1.52, "Mn–O": 1.85, "Li–O": 2.07}, "neighbours": {"Li": "6 O (2 at 2.07, 2 at 2.14 and 2 at 2.25 Å) [LiO₆ octahedron, angles 73 to 107°]", "Mn": "6 O (2 at 1.85 and 4 at 1.91 Å) [MnO₆ octahedron, angles 86 to 94°]", "P": "4 O (1 at 1.52, 1 at 1.54 and 2 at 1.55 Å)", "O1 and O4": "1 P at 1.55 Å, 1 Mn at 1.91 Å and 1 Li at 2.14 to 2.25 Å", "O2": "1 P at 1.52 Å and 1 Mn at 1.85 Å (P–O–Mn 139°)", "O3": "1 P at 1.54 Å and 1 Li at 2.07 Å"}, "shortest_distances_of_other_pairs_Å": {"Li–Mn": 3.11}, "lowest_mixture_of_other_formulas": [{"formula": "LiMnP2O7", "space_group": "P2_1", "share_of_atoms": 0.917, "formation_energy_eV_per_atom": -2.442, "structure_is_from": "the Materials Project"}, {"formula": "O2", "share_of_atoms": 0.083}], "energy_above_that_mixture_meV_per_atom": 94}, "structure": {"cell": {"a": 4.656, "b": 4.719, "c": 6.213, "alpha": 90.24, "beta": 93.4, "gamma": 113.7}, "sites": [["Li", "1a", 0, 0, 0], ["Mn", "1b", 0, 0, 0.5], ["P", "2i", 0.3346, 0.6313, 0.2653], ["O", "2i", 0.2202, 0.2761, 0.2843], ["O", "2i", 0.2248, 0.7618, 0.4533], ["O", "2i", 0.2259, 0.7039, 0.0413], ["O", "2i", 0.3011, 0.223, 0.7271]], "relaxed_in": "r²SCAN+U (U = 1.7 eV on Mn)", "before_relaxation": {"source": "a calculated one from the Alexandria database", "space_group": "C2/m", "cell": {"a": 7.951, "b": 5.194, "c": 6.527, "beta": 92.43}, "sites": [["Li", "2a", 0, 0, 0], ["Mn", "2c", 0, 0, 0.5], ["P", "4i", 0.3482, 0, 0.2698], ["O", "4i", 0.2325, 0, 0.4541], ["O", "4i", 0.2579, 0, 0.0578], ["O", "8j", 0.0363, 0.2557, 0.7158]]}}, "notes_on_the_results": {"notes": ["The crystal's relaxation began in space group C2/m with 12 atoms in the primitive cell, and didn't keep that symmetry.", "Another structure of this formula, one from the Materials Project in space group P2_1/c, lies 11 meV per atom above the crystal.", "Against the structure on which the magnetic orders were first compared, the lowest one's relaxation strains the crystal by up to 3.3% and shifts atoms by up to 0.18 Å.", "Occupations of the d shells' natural orbitals, out of 1 for each spin, with U = 1.7 eV on Mn: Mn, majority 0.99 × 3, 0.46, 0.44 and minority 0.31, 0.30, 0.15, 0.13, 0.10."]}, "run_times": {"relaxation_and_ground_state": ["The learned potential PET-OMat, first guess at the structure, which DFT may not use (12 atoms): 10 s on 4 vCPUs (AMD EPYC).", "r²SCAN+U single point, 7 runs (12 atoms): from 11 s (75 k-points, spin-polarised) to 25 s (245 k-points, light settings) on 4 vCPUs, summing to 2.1 min.", "r²SCAN+U single point, 20 runs (spin-polarised): from 5 s (12 atoms, 192 k-points, light settings) to 49 s (48 atoms, 64 k-points, light settings) on 16 vCPUs (Intel Xeon), summing to 5.6 min.", "r²SCAN+U search for the lowest filling of the orbitals (12 atoms, 18 k-points, spin-polarised, light settings): 11 s on 4 vCPUs (AMD EPYC).", "r²SCAN+U relaxation, 7 runs: from 14 s (12 atoms, 300 k-points, 2 steps) to 68 s (24 atoms, 144 k-points, spin-polarised, 10 steps) on 16 vCPUs (Intel Xeon), summing to 4.8 min.", "r²SCAN+U single point with band energies, 2 runs (24 atoms, 160 k-points, spin-polarised): 27 s (bands at 67 k-points) and 35 s (bands at 185 k-points) on 16 vCPUs.", "Together these used 3.2 vCPU-hours."]}}